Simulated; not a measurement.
{"property": "adsorption energy", "adsorbate": "Si(OEt)4", "adsorbate_name": "tetraethoxysilane", "adsorbate_formula": "C8H20O4Si", "surface": "a free monolayer of h-BN", "series": ["Adsorption of the compounds SiX4 on a free monolayer of h-BN, changing the ligands", "Adsorption of Si(OEt)4 on layered materials, changing the material"], "definition": "The energy of the slab with one adsorbate, less those of the relaxed clean slab and the free adsorbate, so that a negative one means binding. It has no zero-point, thermal or spin–orbit term.", "method": "Plane-wave PAW DFT, with a dipole correction and Gaussian smearing of 0.01 eV, extrapolated to none. r²SCAN+rVV10 relaxed the slabs at a cutoff of 570 eV with the Γ point. rev-vdW-DF2, RPBE-D3, HSE06-D3 and ωB97M-V are self-consistent single points on those structures, at 510 eV (570 for ωB97M-V). D3 is the dftd3 library's, with zero damping for RPBE and Becke–Johnson damping for HSE06. The free adsorbate is in a box, at Γ, relaxed from a conformer that the learned potential OrbMol chose. The DFT code's cutoffs are the middle of a smooth edge, and its single points have its search for lower electronic states. The slab's runs have no spin, and that with the adsorbate was tested for a magnetic state.", "slab": "The sheet has the bulk crystal's lattice, and one atom is held so that it can't drift. Its cell has 25 B and 25 N, and one adsorbate on one side, which is 0.74 per nm².", "search": "The learned potential PET-MAD with D3 and another learned potential proposed poses from 240 starts and 48 further moves. DFT took a few steps in 10 trials, and went on to relax 4. The search was for the whole molecule, and didn't look for its reactions, whose products may lie much lower. Starts were put in contact, so a barrier may lie between the gas and a structure here.", "known_errors": "Against 9 measured energies of hydrocarbons, N₂ and CO on graphite or graphene, r²SCAN+rVV10 passed our check. It missed them by 0.01 eV on average (3% of their mean), and changes between like cases by 0.02 eV (7%). The other methods' errors in the energies were 6% in rev-vdW-DF2 and 6% in RPBE-D3. None of those adsorbates had Si, so this case counts as unchecked. In 76 adsorptions of molecules on silicon and, less often, its oxide and nitride, mostly weak ones, the mean differences from our values corrected to CCSD(T) were 8% (0.05 eV) for r²SCAN+rVV10, 10% for rev-vdW-DF2, 12% for ωB97M-V, 15% for RPBE-D3 and 17% for HSE06-D3. In 70 random cases, two searches that were at least as thorough as this one differed by over 0.05 eV in five (by up to 1.2 eV, or about 50%), and in a sixth only one of them found a minimum with the molecule whole. So a lower structure is missed in a few per cent or more. In 25 cases, 1.3 to 2 times the area moved the energy by 0.02 eV on average (1%), and 0.19 at most. In 27 cases on nine crystalline faces, a slab half as thick again moved it by 0.01 eV on average (1%) and 0.08 at most, but on rutile TiO₂(110) the thickness moved it by up to 0.3 eV (12%).", "adsorption_energy_eV": {"r²SCAN+rVV10": -0.71, "rev-vdW-DF2": -0.66, "RPBE-D3": -0.68, "HSE06-D3": -0.74, "ωB97M-V": -0.85}, "agreement": "The 5 functionals agree on the sign. They span 0.19 eV, or 27% of r²SCAN+rVV10's value.", "log10_of_the_desorption_rate_per_s": {"about": "Only an estimate, which takes the binding energy for the barrier. Its prefactor of 1e16 per second is assumed, and could be off by two or three powers of ten. Each 0.1 eV of error in the energy is about another, and r²SCAN+rVV10 mostly binds too strongly, so the true rate is probably higher, and may lie outside the range. A reaction may come first.", "150 °C": {"r²SCAN+rVV10": 8, "range_over_the_functionals": [6, 8]}, "300 °C": {"r²SCAN+rVV10": 10, "range_over_the_functionals": [9, 10]}}, "in_r²SCAN+rVV10": {"geometry": {"about": "A bond here is a distance within 0.4 Å of the sum of two covalent radii, or 0.3 Å with H.", "binding": "No atom of it is within bonding distance of the surface, and it has no ordinary hydrogen bond.", "pair_that_comes_nearest_to_a_bond_ang": {"adsorbate O to surface B": 3.08}, "height_of_its_lowest_O_over_the_outermost_B_and_N_ang": 2.88, "its_most_changed_bonds_free_and_adsorbed_ang": {"Si–O": [[1.625, 1.635], [1.625, 1.621], [1.625, 1.624], [1.625, 1.625]]}, "largest_move_in_the_slab_but_for_H_ang": {"N": 0.07}, "shortest_distance_to_its_periodic_images_ang": 5.09}, "parts_of_the_energy_eV": {"straining_the_slab": 0.01, "straining_the_adsorbate": 0.09, "between_its_periodic_images_without_the_slab": -0.01, "joining_the_two_in_those_shapes": -0.8}, "rVV10's_term_within_the_whole_eV": -0.52, "bader_charges_e": {"net_on_the_adsorbate's_atoms": -0.02}, "dipole_of_the_free_adsorbate_debye": 0.01, "shift_of_the_vacuum_level_on_adsorption_eV": -0.49, "structure": {"about": "In Å, from the slab's nearest atom, with z along the outward normal.", "cell_ang": [[12.503, 0.0, 0.0], [-6.251, 10.828, 0.0], [0.0, 0.0, 24.0]], "adsorbate": ["Si 3.59 -2.06 3.68", "C 0.96 -4.95 3.51", "C 1.32 -3.49 3.48", "O 2.72 -3.35 3.22", "H 1.47 -5.46 4.33", "H 1.25 -5.44 2.58", "H -0.12 -5.08 3.65", "H 1.06 -3.01 4.43", "H 0.76 -2.97 2.69", "C 7.49 -2.34 3.48", "C 6.19 -1.57 3.45", "O 5.11 -2.49 3.31", "H 8.34 -1.65 3.50", "H 7.54 -2.98 4.36", "H 7.58 -2.96 2.59", "H 6.07 -0.99 4.37", "H 6.17 -0.86 2.61", "C 1.06 0.25 3.61", "C 2.55 0.47 3.42", "O 3.20 -0.69 2.91", "H 0.61 -0.09 2.68", "H 0.88 -0.50 4.39", "H 0.58 1.18 3.92", "H 2.73 1.27 2.70", "H 3.02 0.76 4.37", "C 4.94 -2.77 6.80", "C 3.52 -2.73 6.29", "O 3.37 -1.74 5.27", "H 5.25 -1.79 7.17", "H 5.03 -3.49 7.62", "H 5.63 -3.07 6.01", "H 3.23 -3.71 5.90", "H 2.83 -2.46 7.09"], "nearest_atoms_of_the_slab": ["N 0.00 0.00 0.00", "N 1.25 -6.50 0.02", "B 1.25 -3.61 0.01", "N 1.25 -2.17 0.01", "B 0.00 -5.78 0.03", "B 2.50 -5.77 0.02", "B 1.25 0.72 -0.01", "B 8.75 -3.61 0.04", "N 7.50 -4.33 0.05", "N 6.25 -2.17 0.02", "B 5.00 -1.45 0.02", "B 3.75 0.72 0.01", "N 8.75 -2.17 0.03", "B 6.25 -3.61 0.04", "B 7.50 -1.45 0.03", "N 5.00 0.00 0.01", "N 3.75 2.16 0.03", "N 2.50 0.00 -0.03", "N 7.50 0.00 0.04", "B 6.25 0.72 0.03", "N 0.00 -4.33 0.03", "B 0.00 -1.45 0.01", "N 2.50 -4.33 0.00", "B 2.50 -1.44 0.00", "B 2.50 2.89 0.03", "N 1.25 2.16 0.03", "N 3.75 -2.17 0.01", "B -1.25 0.72 0.02"]}}, "orbital_levels_from_the_vacuum_eV": {"about": "A thin slab's edges differ from a thick crystal's, and may be those of either face. An empty level within 1.2 eV of the vacuum is left out.", "r²SCAN+rVV10": {"clean_slab_over_the_whole_zone": {"highest_filled": -6.03}, "free_adsorbate": {"highest_filled": -6.66}, "clean_slab_on_the_mesh": {"highest_filled": -6.44}, "with_the_adsorbate_on_the_mesh": {"highest_filled": -5.93, "shares_of_those_on_the_adsorbate": [0.01]}}, "HSE06": {"clean_slab_over_the_whole_zone": {"highest_filled": -6.57}, "free_adsorbate": {"highest_filled": -7.52}, "clean_slab_on_the_mesh": {"highest_filled": -7.0}, "with_the_adsorbate_on_the_mesh": {"highest_filled": -6.5, "shares_of_those_on_the_adsorbate": [0.01]}}}, "runs_below": "They are those on the slab with its adsorbate, and any that ran out of memory. The references' had like inputs, and are left out with their warnings. The first steps were stopped after six on purpose, which the DFT code can call a failure.", "run_times": ["run in the DFT code that needed more memory: 47 s on 8 vCPUs (AMD EPYC).", "relaxations with a learned potential, and not DFT (83 atoms): 56 s on one shared H100.", "search for poses with the learned potential PET-MAD-S 1.6.0 and D3 (83 atoms): 1,364 s on 16 vCPUs (AMD EPYC).", "r²SCAN+rVV10 first steps from several poses in the DFT code, 3 runs (83 atoms): 144 to 437 s each on 8 vCPUs (AMD EPYC, Intel Xeon).", "r²SCAN+rVV10 relaxation, 4 runs (83 atoms): 20 to 85 s each on 8 vCPUs (AMD EPYC).", "r²SCAN+rVV10 single point, 2 runs (83 atoms): 127 to 241 s each on 8 vCPUs (Intel Xeon).", "rev-vdW-DF2 and RPBE single points (83 atoms): 68 s on 8 vCPUs (Intel Xeon).", "HSE06 single point (83 atoms): 238 s on 8 vCPUs (Intel Xeon).", "ωB97M-V single point (83 atoms): 480 s on 8 vCPUs (Intel Xeon)."]}